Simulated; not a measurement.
{"formula": "YTiMnGe2", "space_group": "I-4m2", "property": "magnetocrystalline anisotropy and orbital moments", "method": {"name": "r²SCAN with spin–orbit coupling, in the projected form, by second variation, summed by tetrahedra", "program": "dft", "known_error": "On 20 ferromagnetic metals in our tests, given their measured structures and orders, it had the measured easy direction for 16 and the anisotropy constant within a factor of two for 10, but another order can reverse its sign. r²SCAN has no unique form for spins that can tilt. On 60 random magnets with small cells, in the DFT code but with smearing, older PAW data and coarser k-meshes, the spin–orbit part in its multicollinear form, which we trust less, differed from the projected form's by a median of 21%, and had the other sign for 6. In the projected form, second variation came within 10% of self-consistent runs for 56 of the 58 of those that had both."}, "notes": ["The anisotropy is for 0 K, and includes the dipolar energy. We haven't tested the orbital moments against measurements.", "The remaining notes are on the crystal's structure and ground state.", "r²SCAN can give a metal moments that are too large, or that the real one lacks, and can choose the wrong order."], "structure": {"cell": {"a": 4.029, "c": 11.423}, "sites": [["Y", "2a", 0, 0, 0], ["Ti", "2c", 0, 0.5, 0.25], ["Mn", "2d", 0, 0.5, 0.75], ["Ge", "4e", 0, 0, 0.3894]], "relaxed_in": "r²SCAN", "starting_structure": "a calculated one from the Alexandria database"}, "values": {"anisotropy_constant_MJ_per_m3": 0.16, "anisotropy_energy_meV_per_magnetic_atom": 0.095, "easy_axis": "c", "direction_is_clear_of_the_k_point_error": true, "orbital_moments_μB": {"spins along c": {"Ti": -0.022, "Mn": 0.016}, "spins along a": {"Ti": -0.014, "Mn": 0.013}}}, "ground_state": {"method": "r²SCAN", "program": "dft", "energy_above_hull_meV_per_atom": 54, "magnetic_order": "antiferromagnetic"}, "notes_on_the_results": {"notes": ["In the calculated order, spins are parallel out to 5.70 Å, and opposed in all of the Mn–Mn pairs at 6.38 Å and in none at 8.06 Å. The real crystal's pattern can be another.", "Spin–orbit coupling is added to the collinear state by second variation. In r²SCAN the spin moments within atomic spheres are Ti ±0.67, Mn ±3.40 μB. The magnetic atoms are taken to be those of Mn.", "The easy axis is c. Spins at right angles to it, along a, cost 0.095 meV per magnetic atom more, so K = 0.165 MJ/m³, to within about 0.007 from the k-points and how they are summed.", "In meV per magnetic atom, the energy along a less that along c is made of +0.097 from spin–orbit coupling in second variation with smearing, +0.003 from removing the smearing and −0.005 from the dipolar fields between the atoms (without a sample's shape). Half the change in each element's spin–orbit energy is Y +0.028, Ti −0.005, Mn +0.052, Ge +0.021. That splits what two elements cause together equally between them, and would add up to the first part if second order were exact.", "Orbital moments are means over a site's atoms, projected on orthogonalised (Löwdin) atomic orbitals, in second variation, and positive where parallel to the atom's spin.", "The dipolar part is summed over the spin density of the run without spin–orbit coupling. It leaves out each atom's field on itself, taking an atom to be all the points that lie nearest to it. With touching spheres as the atoms, it would be −0.001 meV per magnetic atom, in place of −0.005.", "In its projected form, r²SCAN sees the spin density only along the direction that is being tested, so a tilt of the spins away from that direction has no exchange field.", "The finest k-mesh has 1,600 points. The directions' energies are summed on it by tetrahedra, which have no smearing but converge more slowly with the k-mesh. The density, the spin and orbital moments and the elements' shares have a Gaussian smearing of 0.1 eV. The PAW data and the cutoff, of 528 eV, are the defaults of the DFT code."]}, "run_times": {"this_property": ["r²SCAN single point (10 atoms, 200 k-points, spin-polarised): 39 s on 4 vCPUs (Intel Xeon).", "NumPy and SciPy, dipolar sum over the spin density: 9 s on 4 vCPUs (Intel Xeon).", "r²SCAN single point with force-theorem magnetic anisotropy, continued from the converged state (10 atoms, 200 k-points, 1,600-point k-mesh for the non-self-consistent bands, spin-polarised): 5.3 min on 4 vCPUs (Intel Xeon).", "Together these used 24 vCPU-minutes."]}}